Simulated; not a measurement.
{"formula": "Sr8PdGe2", "space_group": "C2/m", "property": "optical response and colour of a metal", "method": {"name": "r²SCAN", "program": "dft", "known_error": "In our tests on 21 metals, its reflectance near 633 nm missed the measured one by 4 percentage points in the median, but by 19 to 28 in copper, TiN and AuAl₂, and in an earlier test by 38 in VN."}, "notes": ["The spectrum is that of independent particles, without local fields or spin–orbit coupling. The free electrons' damping isn't calculated, but taken as 0.1 eV. The transitions between bands are smeared by 0.1 eV, and their lifetimes, which would smooth peaks and dips, are left out.", "A reflectance is a flat surface's at normal incidence, and the colour is that of its mirror reflection in daylight. They and ε are means over polarisations. The film is free-standing and has that mean ε, and the sunlight is AM1.5G. The sphere is far smaller than the wavelength, and a value for a range is a mean over photon energy. The dip is the lowest clear local minimum from 390 to 750 nm, and its place is only rough.", "The lowest plasmon is taken as the first energy at which ε₁ rises through zero with an ε₂ under 2, or under 5 if that zero is sharp. The strongest peak of energy loss can lie far higher. Over 8 eV ε₁ often grazes zero, so the plasmon can be many eV wide, and another zero could have counted. Its energy hasn't been tested against measurement."], "values": {"unscreened_plasma_energy_of_free_electrons_eV": 1.53, "least_unscreened_plasma_energy_over_polarisations_eV": 1.28, "polarisation_of_plasmon_and_onset": "in the direction in which the crystal conducts best", "lowest_plasmon_eV": 8.91, "interband_onset_eV": null, "reflectance_percent": {"450 nm": 44, "550 nm": 40, "633 nm": 43, "650 nm": 44}, "permittivity_at_633_nm": {"ε1": 0.43, "ε2": 11}, "dip_in_reflectance": {"wavelength_nm": 560, "reflectance_percent": 40}, "interband_ε2": {"0.5 eV": 33, "0.75 eV": 23, "1 eV": 21, "1.25 eV": 16, "1.5 eV": 16, "2 eV": 11, "3 eV": 8.2, "5 eV": 3.0}, "colour_CIELAB": {"L*": 70, "a*": 2, "b*": -4, "C*": 4}, "sunlight_absorbed_by_an_opaque_piece_percent": 53, "daylight_through_a_10_nm_film_percent": 40, "width_of_hyperbolic_range_eV": 0.0, "absorption_of_a_small_sphere_in_water_um2_per_um3": {"400 to 700 nm": 24, "700 to 1350 nm": 7.8}, "mean_interband_ε2_from_800_to_2500_nm": 21}, "structure": {"cell": {"a": 20.654, "b": 5.348, "c": 7.519, "beta": 102.97}, "sites": [["Sr", "4i", 0.0886, 0, 0.4156], ["Sr", "4i", 0.1642, 0, 0.9565], ["Sr", "4i", 0.2862, 0, 0.6767], ["Sr", "4i", 0.458, 0, 0.1901], ["Pd", "2a", 0, 0, 0], ["Ge", "4i", 0.3042, 0, 0.27]], "relaxed_in": "r²SCAN", "starting_structure": "a calculated one from the Alexandria database"}, "ground_state": {"method": "r²SCAN", "program": "dft", "energy_above_hull_meV_per_atom": 107, "magnetic_order": "none"}, "notes_on_the_results": {"notes": ["The free electrons' plasma energy is 1.53 eV (1.7 perpendicular to the ab plane, 1.5 along b and 1.3 along a). The plasmon is given for light polarised in the direction in which the crystal conducts best. That polarisation's ε₁ first rises through zero at 0.23 eV, but with an ε₂ of 54 that is too damped to count as a plasmon. The lowest zero that is sharp, or has little loss, is the plasmon at 8.91 eV.", "For light polarised in the direction in which the crystal conducts best, the ε₂ of the transitions between bands is already over 1 at 0.3 eV, the lowest energy that is looked at, so no onset is given. A clear window, in which it stays under 1 just above the plasmon, is looked for only where the plasmon lies under 5 eV.", "At 633 nm, by axis, ε is −1.2 + 9.4i at 37° from a, 0.59 + 12i at 24° from c and 1.9 + 11i along b. Depending on the polarisation, the reflectance runs from 41 to 45%, a contrast of 4 points.", "The absorption of a small sphere of it in water has no strong, clear peak between 0.5 and 5 eV, but rises to 106 μm² per μm³ by 5 eV. The sphere's plasmon needs ε₁ near −3.5 and a small ε₂.", "From 1.07 eV to 2.24 eV, ε₁ is negative for one polarisation and positive for another, and that is the widest of several such stretches. But to count as hyperbolic it has to be larger in size than ε₂ in both, and no such range is 0.05 eV wide. Within that stretch it comes nearest at 1.57 eV, where ε is −5.0 + 15i perpendicular to the bc plane and 4.5 + 14i along b."]}, "run_times": {"this_property": ["r²SCAN single point with independent-particle optics (11 atoms, 196 k-points, 216 bands, k·p interpolation between the k-points): 49 s on 16 vCPUs (AMD EPYC)."]}}